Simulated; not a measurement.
{"formula": "Mg2ScNbO6", "space_group": "R3", "property": "dielectric response", "method": {"name": "r²SCAN perturbation theory, at 0 K", "program": "dft", "known_error": "In our tests against measurements, in r²SCAN, electronic permittivities under 5, in transition metals' compounds, were typically 10% off (4 crystals), and static ones under 20 were 4% off (85, mostly measured at room temperature)."}, "notes": ["The indices and the reflectance, at normal incidence, hold well below the gap and above the vibrations, and the polarisability is by Clausius and Mossotti's relation. A single permittivity is a mean over directions, and the single index and the reflectance follow from the mean electronic permittivity. The principal indices are listed lowest first, and the birefringence is their spread.", "Tensors have x along a and y in the plane of a and b, and a Born tensor is that of the atom at its site's listed position, with a row for each direction of the field. An element's sites are numbered in the structure's order.", "The listed frequencies are harmonic, at Γ and transverse, with each degenerate set given once. Stability away from Γ wasn't calculated.", "The static permittivity is for a cell that keeps its shape, so it leaves out any part from a piezoelectric strain.", "The remaining notes are on the crystal's structure and ground state.", "In a wide-gap oxide of Ti, V, Nb, Ta, Mo or W, the gap in r²SCAN is typically 0 to 15% below the measured edge of absorption, by our tests."], "values": {"static_permittivity": 19.5, "electronic_permittivity": 4.2, "ionic_permittivity": 15.3, "refractive_index": 2.05, "principal_refractive_indices": [2.02, 2.062, 2.062], "birefringence": 0.042, "reflectance_below_the_gap": 0.118, "electronic_polarisability_Å3_per_formula_unit": 13.5, "static_permittivity_tensor": [[19.5, 0, 0], [0, 19.5, 0], [0, 0, 19.5]], "electronic_permittivity_tensor": [[4.25, 0, 0], [0, 4.25, 0], [0, 0, 4.08]], "born_charges_e": [{"site": "Mg1", "mean": 2.16, "tensor": [[2.06, 0.35, 0], [-0.35, 2.06, 0], [0, 0, 2.36]]}, {"site": "Mg2", "mean": 2.03, "tensor": [[2.25, -0.18, 0], [0.18, 2.25, 0], [0, 0, 1.6]]}, {"site": "Sc", "mean": 4.26, "tensor": [[4.32, -0.78, 0], [0.78, 4.32, 0], [0, 0, 4.15]]}, {"site": "Nb", "mean": 6.25, "tensor": [[6.42, 0.67, 0], [-0.67, 6.42, 0], [0, 0, 5.92]]}, {"site": "O1", "mean": -2.44, "tensor": [[-1.83, 0.46, 0.34], [0.48, -3.25, -1.03], [0.45, -1.17, -2.25]]}, {"site": "O2", "mean": -2.46, "tensor": [[-2.92, 0.42, -1.04], [0.44, -2.04, 0.5], [-0.88, 0.52, -2.42]]}], "infrared_active_frequencies_cm-1": [213, 241, 257, 259, 296, 311, 319, 364, 368, 405, 407, 442, 453, 528, 548, 558, 603, 772], "permittivity_that_each_adds": [0.09, 3.44, 1.63, 3.24, 0.23, 0.98, 0.68, 0.0, 1.13, 0.04, 1.47, 0.13, 0.91, 0.33, 0.33, 0.3, 0.39, 0.01], "other_optical_frequencies_cm-1": [], "highest_polar_longitudinal_frequency_cm-1": 791}, "structure": {"cell": {"a": 5.201, "c": 14.048}, "sites": [["Mg", "3a", 0, 0, 0], ["Mg", "3a", 0, 0, 0.4969], ["Sc", "3a", 0, 0, 0.7118], ["Nb", "3a", 0, 0, 0.2074], ["O", "9b", 0.0324, 0.3447, 0.2696], ["O", "9b", 0.0401, 0.6702, 0.7735]], "relaxed_in": "r²SCAN", "starting_structure": "a calculated one from the Alexandria database"}, "ground_state": {"method": "r²SCAN", "program": "dft", "energy_above_hull_meV_per_atom": 21, "magnetic_order": "none"}, "notes_on_the_results": {"notes": ["Of the 15.3 that the ions add to the mean permittivity, 3.44 comes from the vibration at 241 cm⁻¹ (kinetic energy 34% O, 34% Nb and 24% Sc), 3.24 from that at 259 cm⁻¹ (45% O and 43% Sc) and 1.63 from that at 257 cm⁻¹ (59% O and 26% Mg). The polar vibrations' mean frequency, weighted by what each adds and taken over inverse squares, is 292 cm⁻¹.", "The lowest optical vibration's kinetic energy is 54% Mg, 28% Nb and 13% Sc, and the highest one's 99% O."]}, "run_times": {"this_property": ["r²SCAN DFPT Γ-point phonons, permittivity and Born charges with their ground state (10 atoms, 98 k-points, further k-points of its own for the field's response): 10 s on 16 vCPUs (AMD EPYC)."]}}